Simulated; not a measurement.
{"formula": "CsCuI2Cl6", "space_group": "P-1", "property": "magnetic ground state among collinear orders", "method": {"name": "r²SCAN+rVV10", "program": "dft", "known_error": "On oxides and halides that come out as metals without a U in our tests, it told rightly whether a magnet has a net moment or is an antiferromagnet in 25 of 44, and gave moments to 32 of 38 that have no magnetic order. Its competing phases and elements may have used any of our builds. Put on one zero, their energies agreed within 0.13 meV per atom in nine of ten, but about one magnetic run in fifty ended in another state."}, "notes": ["The moments are spins alone, and a site's is that within a sphere whose radius is about 0.4 of its atom's shortest bond.", "A label such as Cl1 counts that element's sites, in the structure's order.", "The values with spin–orbit coupling rest on a further run, with no atom moved and the spins started along c. All the others leave it out.", "The polarisation is averaged over about 0.1 eV.", "Without a U, r²SCAN+rVV10 can turn an insulating oxide or halide with moments into a metal.", "r²SCAN+rVV10 can give a metal moments that are too large, or that the real one lacks, and can choose the wrong order."], "caution": "Some of these results are doubtful; see the notes after them.", "values": {"magnetic_order": "ferrimagnetic", "kind_of_order_is_decided_in_this_method": false, "net_moment_μB_per_formula_unit": 0.01, "magnetisation_T": 0.0, "site_moments_μB": {"Cu": 0.24, "I": -0.06, "Cl1": -0.04}, "spin_polarisation_at_fermi_level_percent": 69, "with_spin_orbit": {"sizes_of_spin_moments_μB": {"Cu": 0.27}, "net_spin_moment_μB_per_formula_unit": 0.2}, "without_it_on_the_same_k_points": {"sizes_of_spin_moments_μB": {"Cu": 0.25}, "net_spin_moment_μB_per_formula_unit": 0.01}, "list_of_orders": [{"order": "parallel spins on Cu", "energy_meV_per_magnetic_atom": 0}, {"order": "spins opposed in all of the Cu–Cu pairs at 5.50 Å and none at 8.48 Å", "energy_meV_per_magnetic_atom": 2.1}, {"order": "spins opposed in all of the Cu–Cu pairs at 5.50 Å and all at 8.48 Å", "energy_meV_per_magnetic_atom": 4.9}, {"order": "spins opposed in none of the Cu–Cu pairs at 5.50 Å and all at 8.48 Å", "energy_meV_per_magnetic_atom": 5.9}]}, "structure": {"cell": {"a": 5.495, "b": 8.476, "c": 7.033, "alpha": 106.55, "beta": 91.07, "gamma": 101.63}, "sites": [["Cs", "1a", 0, 0, 0], ["Cu", "1e", 0.5, 0.5, 0], ["I", "2i", -0.0336, 0.694, 0.3707], ["Cl", "2i", 0.3149, 0.1264, 0.479], ["Cl", "2i", 0.2363, 0.4658, 0.2333], ["Cl", "2i", 0.4173, 0.7426, 0.0055]], "relaxed_in": "r²SCAN+rVV10", "starting_structure": "a calculated one from the Alexandria database"}, "ground_state": {"method": "r²SCAN+rVV10", "program": "dft", "energy_above_hull_meV_per_atom": 76}, "notes_on_the_results": {"notes": ["By their coarse meshes of k-points, the list's energies can be several meV off.", "The crystal's relaxation moved far from the starting structure.", "The magnetic order is undecided, since the lowest states are too close to rank with confidence. The values are for one of them. The sites' moments are largely cancelled by an opposed spin that is spread over the other atoms and between them.", "This is the lowest state found from 15 collinear starts. The list's distances and energies, per Cu, are from rougher runs with fewer k-points, on the structure relaxed from parallel spins. With the full k-points, and relaxed only where that promised a gain, the best other state whose large spins aren't parallel lies 2.2 meV per Cu higher. The list leaves out further states, from +13.2 up.", "The spin of the negative moments has a gap of 0.39 eV, with the Fermi level within 0.05 eV of its lower edge."]}}